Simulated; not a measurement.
{"formula": "VNi4Al3", "space_group": "P4/mmm", "property": "orbital make-up of the electronic states", "method": {"name": "r²SCAN, with Löwdin's projections of the states", "program": "our DFT code", "known_error": "In our tests on 61 crystals, our DFT code and VASP agreed within 0.05 eV on a centre and 1 point on a share nine times in ten, but another choice of orbitals often changes a share by 10 to 60% of itself, and typically moves a centre by 0.1 eV, or by 0.3 for an early metal's d and 0.7 for a metal's p."}, "notes": ["Our DFT code projects the states on free atoms' orbitals, made orthogonal by Löwdin's method, and our own script averages over energy, so counts and shares are approximate.", "A shell's centre is the mean energy of the middle 80% of its filled states, over all its element's atoms, and its marks are the means around their 10% and 90% points. Its count includes its share of the bonds, so a formally empty shell has one too.", "Energies are from the Fermi level, and states are counted down to −12 eV, or −17 for V 3d and Al 3p. A shell may have gaps between its marks, so its centre is a mean and needn't be a level. Weight in a distant band can pull a mark far out, and the centre too.", "Densities of states are of both spins, and are converged to about 5%, except beside narrow peaks and in dips. Those at the Fermi level are averaged over about 0.1 eV, so beside a steep edge they take in its tail.", "The rest of the states lies in shells that aren't named, such as most elements' outer s, or in no orbital, as between the atoms. Most metals' empty p shells aren't projected on, so their neighbours' counts and shares take in part of that weight."], "caution": "The crystal's structure or ground state is in some doubt; see the notes after the results.", "values": {"filled_shells": {"V 3d": {"electrons_per_atom": 3.9, "centre_eV": -2.46, "lower_mark_eV": -4.8, "upper_mark_eV": -0.3}, "Ni 3d": {"electrons_per_atom": 8.9, "centre_eV": -2.46, "lower_mark_eV": -4.0, "upper_mark_eV": -1.0}, "Al 3p": {"electrons_per_atom": 2.5, "centre_eV": -4.28, "lower_mark_eV": -7.9, "upper_mark_eV": -1.2}}, "states_at_the_fermi_level_per_eV_per_atom": 0.53, "mean_states_per_eV_per_atom_in_ranges_from_the_fermi_level": {"−1.5 to 0 eV": 0.61, "−0.3 to 0 eV": 0.71, "0 to 0.3 eV": 0.56, "0 to 1.5 eV": 0.64}, "shares_at_the_fermi_level_percent": {"Ni 3d": 48, "V 3d": 31, "Al 3p": 14, "the rest": 8}, "states_at_the_fermi_level_per_eV_per_atom_of_its_element": {"V 3d": 1.31, "Ni 3d": 0.5, "Al 3p": 0.19}}, "structure": {"cell": {"a": 4.101, "c": 5.644}, "sites": [["V", "1a", 0, 0, 0], ["Ni", "4i", 0, 0.5, 0.2409], ["Al", "1b", 0, 0, 0.5], ["Al", "1c", 0.5, 0.5, 0], ["Al", "1d", 0.5, 0.5, 0.5]], "relaxed_in": "r²SCAN", "starting_structure": "a calculated one from the Alexandria database"}, "ground_state": {"method": "r²SCAN", "program": "our DFT code", "energy_above_hull_meV_per_atom": 30, "magnetic_order": "antiferromagnetic", "kind_of_order_is_decided_in_this_method": false}, "notes_on_the_results": {"notes": ["Within 1.5 eV of the Fermi level the density of states, per eV and atom and averaged over about 0.1 eV, is highest (0.94) at −0.60 eV. It stays above half of that from −0.88 to +0.38 eV. Within 1.5 eV of the Fermi level it is lowest (0.26) at −1.15 eV.", "The remaining notes are on the crystal's structure and ground state.", "The magnetic order is undecided, since the lowest states are too close to rank with confidence. Only some starts reach its moments, and DFT often gives such a metal moments that the real one lacks, so this one's may not be real."]}, "run_times": {"this_property": ["Our DFT code, r²SCAN single point with density of states (16 atoms, 252 k-points, 12×12×12 k-mesh for the density of states, spin-polarised): 68 s on 16 vCPUs (AMD EPYC)."]}}